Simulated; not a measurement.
{"formula": "SrO", "space_group": "Fm-3m", "property": "the optical frequencies, with the atoms that move in each", "method": {"name": "lattice dynamics at Γ, starting from the crystal as relaxed in revPBE+D3", "program": "our DFT code", "run_in": "revPBE+D3", "as_run": ["Our DFT code calculated the vibrations at Γ by perturbation theory in revPBE+D3, for the relaxed crystal."], "in_general": "The harmonic frequencies at the zone centre of the primitive cell are calculated in the ground state's own method and magnetic order, for a metal or an insulator. They leave out the longitudinal shift, anharmonicity and the rest of the zone, so they can't show that a crystal is stable. Against 15 or more crystals' measurements, r²SCAN's and HSE06's highest frequency was typically 2 or 3% off, more if soft. Our DFT code gives the force constants, or VASP the forces on displaced atoms, from which our own scripts take them. The scripts impose the crystal's symmetry and the acoustic sum rule, and find the modes."}, "notes": ["Our DFT code calculated the vibrations at Γ by perturbation theory in revPBE+D3, for the relaxed crystal."], "structure": {"cell": {"a": 5.155}, "sites": [["Sr", "4a", 0, 0, 0], ["O", "4b", 0.5, 0.5, 0.5]], "relaxed_in": "revPBE+D3", "starting_structure": "a measured one from the Crystallography Open Database"}, "values": {"lowest_optical_vibration_at_Γ_in_cm⁻¹": 206, "highest_vibration_at_Γ_without_the_longitudinal_shift_in_cm⁻¹": 206}, "notes_on_the_results": {"notes": ["Optical vibrations at Γ in cm⁻¹: 206 (×3). Its kinetic energy is 85% O and 15% Sr. In a polar crystal these are the transverse frequencies.", "Each element's frequency in cm⁻¹, if one of its atoms moved in every primitive cell, all in step, with the other atoms held, as a root mean square over sites and directions: Sr 81 and O 189. That leaves out the forces between an atom and its own copies, the nearest 3.6 Å away, so an atom that moved alone could be far faster. The root mean square of all the frequencies at Γ, with the three acoustic ones as zero, is 145 cm⁻¹."]}, "run_times": {"this_calculation": ["Our DFT code, revPBE+D3 DFPT Γ-point phonons with their ground state (2 atoms, 7×7×7 k-mesh): 2 s on 4 vCPUs (Intel Xeon)."]}}